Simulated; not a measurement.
{"formula": "Sr2ZnIrO6", "space_group": "P-1", "property": "Bader charges", "method": {"name": "r²SCAN, with Bader's analysis of the density", "program": "our DFT code", "known_error": "In our tests on over 100 crystals, our DFT code's and VASP's mean charges of an element differed by 0.01 e in the median, and by about 0.3 e at most, in perchlorates, where our DFT code's match a calculation with all the electrons."}, "notes": ["A Bader charge is not an oxidation state: in a salt it's usually smaller, and in an alloy it also counts how the atoms share the space.", "Our own script averages the atoms' charges, and gives any maximum of the density on a bond between two like atoms of a non-metal or metalloid to those atoms.", "The values leave out spin–orbit coupling.", "The remaining notes are on the crystal's structure and ground state.", "The magnetic orders were compared without spin–orbit coupling, which is strong on Ir, and can change which is lowest.", "r²SCAN can choose the wrong magnetic order, or give one to a crystal that really has none."], "caution": "The crystal's structure or ground state is in some doubt; see the notes after the results.", "values": {"mean_charges_e": {"Sr": 1.64, "Zn": 1.44, "Ir": 2.25, "O": -1.16}, "mean_basin_volumes_Å3": {"Sr": 15.7, "Zn": 8.1, "Ir": 10.3, "O": 12.3}}, "structure": {"cell": {"a": 5.549, "b": 5.554, "c": 5.59, "alpha": 60.51, "beta": 60.4, "gamma": 89.93}, "sites": [["Sr", "2i", 0.2484, 0.7484, 0.5006], ["Zn", "1a", 0, 0, 0], ["Ir", "1e", 0.5, 0.5, 0], ["O", "2i", 0.2172, 0.3005, 0.9987], ["O", "2i", 0.2474, 0.2741, 0.481], ["O", "2i", 0.3113, 0.7948, 0.9765]], "relaxed_in": "r²SCAN", "starting_structure": "a calculated one from the Alexandria database"}, "ground_state": {"method": "r²SCAN", "program": "our DFT code", "energy_above_hull_meV_per_atom": 0, "magnetic_order": "antiferromagnetic"}, "notes_on_the_results": {"notes": ["The remaining notes are on the crystal's structure and ground state.", "The crystal's relaxation began in space group C2/m with 10 atoms in the primitive cell, and didn't keep that symmetry.", "Without a U, the gap in r²SCAN of a compound with moments on an open d shell can be several times too narrow."]}, "run_times": {"this_property": ["Our DFT code, r²SCAN single point with Bader charges (20 atoms, 150 k-points, spin-polarised): 49 s on 16 vCPUs (AMD EPYC)."]}}